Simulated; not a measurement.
{"formula": "Mg", "space_group": "P6_3/mmc", "property": "relaxed structure and ground state", "method": {"name": "LAK", "program": "VASP 6.6.1", "in_general": "The crystal is relaxed with density functional theory in VASP, a plane-wave PAW code, using LAK, a meta-GGA functional, with spin. DFT starts from a learned potential's guess (PET-MAD or PET-OMat) where that lies near the starting structure, and from the starting structure too where the guess goes far. A few collinear magnetic orders are tried wherever a moment survives, and the relaxation keeps the starting symmetry unless such an order lowers it. All this is at 0 K, for perfectly ordered crystals, without zero-point energy, spin–orbit coupling, a Hubbard U or long-range dispersion forces. VASP gives the energies, forces and stresses, and our own optimiser moves the atoms and the cell, with the stress corrected for the finite cutoff."}, "structure": {"cell": {"a": 3.154, "c": 5.182}, "sites": [["Mg", "2c", "1/3", "2/3", 0.25]], "relaxed_in": "LAK", "starting_structure": "a measured one from the Crystallography Open Database", "before_relaxation": {"space_group": "P6_3/mmc", "cell": {"a": 3.209, "c": 5.21}, "sites": [["Mg", "2c", "1/3", "2/3", 0.25]]}}, "values": {"volume_Å3_per_atom": 22.32, "density_g_per_cm3": 1.81, "formation_energy_eV_per_atom": 0.0, "band_gap_eV": 0.0, "magnetic_order": "none"}, "measured": ["Measured at 298 K: a = 3.209 Å and c = 5.210 Å (Straumanis, Journal of Applied Physics, 1949; COD 9012001). The relaxed volume is 3.9% smaller."], "notes_on_the_results": {"notes": ["Relaxed Mg: space group P6_3/mmc, 2 atoms in the primitive cell, 22.32 Å³ per atom, 1.81 g/cm³", "Neighbours: Mg has 12 Mg (6 at 3.15 and 6 at 3.17 Å) [anticuboctahedron].", "Formation energy: 0.000 eV per atom, from hcp Mg (space group P6_3/mmc).", "Magnetism: no moments survive from a start with parallel spins.", "Band gap (LAK): none, so it is a metal. The density of states at the Fermi level, averaged over about 0.1 eV, is 0.33 per eV per atom."]}, "run_times": {"this_calculation": ["VASP, LAK single point (2 atoms, 144 k-points, spin-polarised, light settings): 24 s on 4 vCPUs (AMD EPYC).", "The learned potential PET-OMat, finite-difference Hessian to precondition DFT's relaxation, 2 runs (2 atoms): 9 to 10 s each on 4 vCPUs (AMD EPYC).", "VASP, LAK relaxation (2 atoms, 1,352 k-points, 4 steps): 78 s on 4 vCPUs (AMD EPYC).", "VASP, LAK relaxation (2 atoms, 3,179 k-points, 4 steps): 1.9 min on 16 vCPUs (AMD EPYC).", "VASP, LAK single point with band energies (2 atoms, 1,176 k-points, bands at 218 k-points): 68 s on 4 vCPUs (AMD EPYC).", "Together these used 42 vCPU-minutes."]}}